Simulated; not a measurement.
{"formula": "LaFe2GeP", "space_group": "I4mm", "property": "orbital make-up of the electronic states", "method": {"name": "r²SCAN, with Löwdin's projections of the states", "program": "our DFT code", "known_error": "In our tests on 61 crystals, our DFT code and VASP agreed within 0.05 eV on a centre and 1 point on a share nine times in ten, but another choice of orbitals often changes a share by 10 to 60% of itself, and typically moves a centre by 0.1 eV, or by 0.3 for an early metal's d and 0.7 for a metal's p."}, "notes": ["Our DFT code projects the states on free atoms' orbitals, made orthogonal by Löwdin's method, and our own script averages over energy, so counts and shares are approximate.", "A shell's centre is the mean energy of the middle 80% of its filled states, over all its element's atoms, and its marks are the means around their 10% and 90% points. Its count includes its share of the bonds, so a formally empty shell has one too.", "Energies are from the Fermi level, and states are counted down to −12 eV, or −17 for La 5d, Ge 4s, Ge 4p and P 3p. A shell may have gaps between its marks, so its centre is a mean and needn't be a level. Weight in a distant band can pull a mark far out, and the centre too.", "Densities of states are of both spins, and are converged to about 5%, except beside narrow peaks and in dips. Those at the Fermi level are averaged over about 0.1 eV, so beside a steep edge they take in its tail.", "The rest of the states lies in shells that aren't named, such as most elements' outer s, or in no orbital, as between the atoms. Most metals' empty p shells aren't projected on, so their neighbours' counts and shares take in part of that weight.", "The d shell of La is wide enough to take in part of the neighbours' states, so its weight in the filled states and at the Fermi level can be too high.", "The f shell of La is empty in the free atom, so its count is mixed in from other states, and its weight in the filled states and at the Fermi level depends much on the projection.", "The remaining notes are on the crystal's structure and ground state.", "r²SCAN puts the magnetic metals Cr, Fe and Co too low in energy beside many of their compounds, so one that has been made can seem unstable, most of all where that element is among its competing phases.", "r²SCAN can give a metal moments that are too large, or that the real one lacks, and can choose the wrong order."], "caution": "The crystal's structure or ground state is in some doubt; see the notes after the results.", "values": {"filled_shells": {"La 5d": {"electrons_per_atom": 2.3, "centre_eV": -2.89, "lower_mark_eV": null, "upper_mark_eV": -0.5}, "La 4f": {"electrons_per_atom": 0.2, "centre_eV": -1.94, "lower_mark_eV": -5.7, "upper_mark_eV": -0.3}, "Fe 3d": {"electrons_per_atom": 6.8, "centre_eV": -2.55, "lower_mark_eV": -4.6, "upper_mark_eV": -0.6}, "Ge 4s": {"electrons_per_atom": 1.4, "centre_eV": -9.07, "lower_mark_eV": -9.7, "upper_mark_eV": -5.4}, "Ge 4p": {"electrons_per_atom": 3.1, "centre_eV": -3.0, "lower_mark_eV": -5.6, "upper_mark_eV": -0.9}, "P 3p": {"electrons_per_atom": 3.8, "centre_eV": -4.29, "lower_mark_eV": -5.8, "upper_mark_eV": -1.8}}, "states_at_the_fermi_level_per_eV_per_atom": 0.31, "mean_states_per_eV_per_atom_in_ranges_from_the_fermi_level": {"−1.5 to 0 eV": 0.81, "−0.3 to 0 eV": 0.45, "0 to 0.3 eV": 0.28, "0 to 1.5 eV": 0.7}, "shares_at_the_fermi_level_percent": {"Fe 3d": 59, "La 5d": 15, "Ge 4p": 8, "P 3p": 5, "La 4f": 4, "Ge 4s": 1, "the rest": 8}, "states_at_the_fermi_level_per_eV_per_atom_of_its_element": {"La 5d": 0.23, "La 4f": 0.054, "Fe 3d": 0.46, "Ge 4s": 0.016, "Ge 4p": 0.12, "P 3p": 0.079}}, "structure": {"cell": {"a": 4.027, "c": 10.695}, "sites": [["La", "2a", 0, 0, 0], ["Fe", "4b", 0, 0.5, 0.2374], ["Ge", "2a", 0, 0, 0.3619], ["P", "2a", 0, 0, 0.6341]], "relaxed_in": "r²SCAN", "starting_structure": "a calculated one, made by putting other elements into a structure from the Materials Project or the Crystallography Open Database and relaxing it with the learned potential PET-OMat"}, "ground_state": {"method": "r²SCAN", "program": "our DFT code", "energy_above_hull_meV_per_atom": 110, "magnetic_order": "antiferromagnetic"}, "notes_on_the_results": {"notes": ["Part of La 5d lies far down, among the s bands, which pull its lower mark down to −8.7 eV, so that isn't given as a value.", "Within 1.5 eV of the Fermi level the density of states, per eV and atom and averaged over about 0.1 eV, is highest (1.13) at −0.95 eV. It stays above half of that from −1.88 to −0.23 eV, which reaches beyond those 1.5 eV. Within 1.5 eV of the Fermi level it is lowest (0.25) at +0.15 eV.", "The remaining notes are on the crystal's structure and ground state.", "In its magnetic order, a distortion strains the crystal by up to 1.4%, which is averaged out in the structure that is given."]}, "run_times": {"this_property": ["Our DFT code, r²SCAN single point with density of states (10 atoms, 7×7×7 k-mesh, 2,028-point k-mesh for the density of states, spin-polarised): 1.9 min on 16 vCPUs (AMD EPYC)."]}}